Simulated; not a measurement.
{"formula": "Y6UO12", "space_group": "R-3", "property": "effective masses", "method": {"name": "r²SCAN without spin–orbit coupling or phonons, as the bare bands' conductivity masses, averaged over each edge's carriers at 300 K", "program": "The DFT code and BoltzTraP2 26.3.1"}, "notes": ["A carrier's mass is the harmonic mean over directions.", "The distance to the next band is the least at one k-point, among the states within 0.1 eV of the edge.", "A density-of-states mass gives the effective density of states at 300 K, and can lie under the conductivity mass where a band isn't parabolic.", "Values are capped at 50 mₑ. A heavier mass is only rough, and the interpolation's noise can make it far too light.", "In reality an actinide's 5f bands are much changed by spin–orbit coupling and by correlation, which are left out, so the figures for any edge that is made of them are only a rough guide.", "Coordinates of k are in the reciprocal axes of the conventional cell.", "The remaining notes are on the crystal's structure and ground state.", "Where empty 5f levels set the gap, that in r²SCAN can be far narrower than a hybrid functional's, and we haven't tested it against measurement.", "With spin–orbit coupling a gap in r²SCAN is usually too narrow, so it needn't be nearer the real one than the gap without."], "caution": "Some of these results are doubtful; see the notes after them.", "values": {"electron_mass_mₑ": "over 50", "electron_density_of_states_mass_mₑ": 21, "effective_density_of_conduction_states_at_300_K_per_cm3": 2.5e+21, "conduction_bottom_at": "zone-boundary point k = (0, 1, 0.5)", "distance_to_the_next_conduction_band_eV": 0.72, "hole_mass_mₑ": 4.3, "hole_masses_by_direction_mₑ": {"in the ab plane": 3.5, "along c": 9.1}, "hole_density_of_states_mass_mₑ": 12, "effective_density_of_valence_states_at_300_K_per_cm3": 1.1e+21, "valence_top_at": "near k = (0.54, 0.27, 0.09)", "distance_to_the_next_valence_band_eV": 0.0}, "structure": {"cell": {"a": 9.945, "c": 9.373}, "sites": [["Y", "18f", 0.0376, 0.2511, 0.6417], ["U", "3a", 0, 0, 0], ["O", "18f", 0.03, 0.2205, 0.3978], ["O", "18f", 0.0358, 0.1958, 0.887]], "relaxed_in": "r²SCAN", "starting_structure": "a calculated one from the Materials Project"}, "ground_state": {"method": "r²SCAN", "program": "dft", "energy_above_hull_meV_per_atom": 0, "magnetic_order": "none"}, "notes_on_the_results": {"notes": ["Electrons, whose edge lies at the zone-boundary point k = (0, 1, 0.5): 120 mₑ in all directions. Their density-of-states mass, with all bands and valleys, is 21.3 mₑ. At the edge's own wavevector, the next band lies 0.78 eV higher. Among the states within 0.1 eV of the edge, that vertical distance falls to about 0.72 eV.", "With spin–orbit coupling the valence top is at Γ, so the holes' masses may differ from these.", "The gap of these bands, 2.17 eV, is well under HSE06's with spin–orbit coupling, 3.64, so their edges may be other states than the real ones, or have other shapes."], "on_the_method": {"known_error": "We have no test on bands as narrow as its electrons' and holes', whose masses depend strongly on the functional, and whose real carriers often hop as small polarons."}}, "run_times": {"this_property": ["r²SCAN single point with band energies, 5 runs (19 atoms, 54 k-points): from 7 s (bands at 46 k-points) to 25 s (bands at 320 k-points) on 16 vCPUs (AMD EPYC), summing to 95 s.", "r²SCAN single point with band energies (19 atoms, 54 k-points, bands at 1 k-point): 10 s on 4 vCPUs (AMD EPYC).", "BoltzTraP2, band interpolation and Boltzmann transport (19 atoms, 8 bands, 523 irreducible k-points): 9 s on 4 vCPUs (AMD EPYC).", "Together these used 27 vCPU-minutes."]}}